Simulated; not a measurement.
{"formula": "HgPdTeO6", "space_group": "P-31c", "property": "electric field gradients and quadrupole couplings", "method": {"name": "r²SCAN", "program": "dft", "known_error": "These runs use's own PAW data, which differ from the ground state's."}, "notes": ["The gradients are for atoms at rest. Vzz is the tensor's principal value of largest size. A coupling is the size of eQVzz/h, for the isotope's tabulated quadrupole moment Q (Stone, IAEA, INDC(NDS)-0833, 2021).", "Spin–orbit coupling is left out, which can move the gradients at and beside Hg and Te. In our tests it moved some heavy elements' by next to nothing, and Bi's in Bi₂Se₃ by over half.", "We haven't compared a gradient at Hg with measurement, so the known error doesn't cover it.", "The remaining notes are on the crystal's structure and ground state.", "In our tests on compounds of Rh, Ir, Pd, Pt or Au with oxygen or a halogen, the gap in r²SCAN was typically 30 to 50% narrower than HSE06's, which may itself be too wide."], "structure": {"cell": {"a": 5.192, "c": 9.891}, "sites": [["Hg", "2b", 0, 0, 0], ["Pd", "2c", "1/3", "2/3", 0.25], ["Te", "2d", "2/3", "1/3", 0.25], ["O", "12i", 0.0078, 0.3711, 0.6413]], "relaxed_in": "r²SCAN", "starting_structure": "a calculated one from the Alexandria database"}, "values": {"sites": {"Hg": {"Vzz_1e21_V_per_m2": -6.79, "asymmetry": 0.0, "Vzz_axis": "along c", "isotope": "201Hg", "quadrupole_coupling_size_MHz": 63.5, "highest_NQR_line_MHz": 31.8}, "Pd": {"Vzz_1e21_V_per_m2": null}, "Te": {"Vzz_1e21_V_per_m2": 6.32, "asymmetry": 0.0}, "O": {"Vzz_1e21_V_per_m2": -14.4, "asymmetry": 0.28, "isotope": "17O", "quadrupole_coupling_size_MHz": 8.89, "highest_NQR_line_MHz": 2.63}}}, "ground_state": {"method": "r²SCAN", "program": "dft", "energy_above_hull_meV_per_atom": 0, "magnetic_order": "none"}, "notes_on_the_results": {"notes": ["In 10²¹ V/m², Vzz comes out as −0.73 (asymmetry 0.00) at Pd. That isn't given as a value, since it's what is left of large parts that cancel, on which our codes have disagreed."]}, "run_times": {"this_property": ["r²SCAN single point with electric field gradients (18 atoms, 196 k-points): 44 s on 4 vCPUs (Intel Xeon)."]}}